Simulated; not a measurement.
{"title": "The binding of Mo–C pairs in Ru", "host": {"structure": "hexagonal close-packed", "space_group": "P6_3/mmc (194)", "sites_in_the_supercell": 96, "its_shortest_side_Å": 10.8}, "method": "Plane-wave PAW DFT in VASP 6.6.1, at 0 K and with no zero-point energy, in one periodic supercell of the ideal crystal. The learned potential PET-MAD proposed starts, and r²SCAN relaxed them. PBEsol and RPBE are single points on those structures, scaled to each one's own volume, and might themselves prefer others. All three share r²SCAN's corrections for a denser k-mesh and for elastic images. Relaxations were at a fixed lattice, at 420 eV on a 3×3×2 shifted mesh. The pairs' began shaken, and any symmetry that they nearly ended with was then made exact. The guests' values are from final single points at 500 eV, on a 4×4×4 shifted mesh, with Gaussian smearing of 0.2 eV extrapolated to none. The denser mesh is 6×6×6 shifted, with r²SCAN's density held, so VASP warns of its stress and forces, which aren't used. The ratios of the host's axes are r²SCAN's in our DFT code, another code. The potential relaxed 35 placings of the pair, and r²SCAN 4 of those: the nearest few, and the potential's lowest. So a lower form, or a bound one further apart, can have been missed. Of the forms that the potential's lowest led to, 1 lay over 0.12 eV above r²SCAN's lowest at the relaxations' settings, and went no further. Sites are compared without the correction for images, with a replaced atom going to the bulk. Alone, Mo was first relaxed without spin, and then given a starting moment in the final point. No lone moment over 0.15 μB lasted, and the pairs ran without spin. A run with spin began with a few cycles of PBEsol+U, which aren't meant to converge, so that its moments started full. No value has a U.", "definitions": "A binding energy is the total energy of the two lone guests' cells, less that of the pair's cell and the perfect one, so it's positive where they attract. It's corrected for each cell's elastic energy with its periodic images, by point dipoles in an anisotropic continuum, from r²SCAN's stresses and stiffness in all three methods. Each guest is on the site that r²SCAN found lowest for it alone, of those listed as tried, and may shift in a pair. Only the lowest place of each sort is given, and another, such as a second kind of void, can lie within 0.03 eV. The host lacks only the atoms that the guests replace. No further vacancy, antisite or third guest takes part, and nothing precipitates, though any of those may lie far lower. Spins are collinear, with no spin–orbit coupling. A relaxation volume is that by which the free crystal would swell, and a moment is that in the atom's own sphere. A guest's neighbours are the host's atoms up to 0.35 Å beyond its nearest. A lone guest's offset of under 0.1 Å from its site may only be left from a shaken start.", "lab_check": "Pairs of a substitutional and an interstitial guest missed our mark against measurements. For O with Ti, V and Ta in Nb, r²SCAN binds too weakly by 0.19, 0.14 and 0.24 eV (27, 25 and 80%), so its mean error is 37% of their mean binding, where the mark was 30%. The signs and the order are right. Those measurements (Lauf and Altstetter, Acta Metall. 27, 1979) rest on a model of trapping in alloys of a few per cent. No other host, and no interstitial but O, was checked.", "known_errors": "The cell's size is probably the largest error. Going from 108 to 256 atoms moved r²SCAN's binding energy of the closest pair by 0.004 eV (2%) for Al–Al in Cu and 0.005 (10%) for Cu–Cu in Al, but by 0.08 (48%) for Ti–O in Al, whose greatest fell by 0.06 (60%). So one of under about 0.1 eV may be the cell's, even where the methods agree. Relaxing at the coarser settings can leave 0.02 eV, which is 20% of a weak binding of 0.1 eV. In five cases, denser meshes moved r²SCAN's by up to 0.024 eV (at most 14% of a case's largest), and the other two methods', with the shared correction, by up to 0.04 (at most 42%). In two, a higher cutoff with harder datasets moved them by up to 0.008 eV (5%). Those tests moved a lone guest's relaxation volume by up to 1.3 Å³ (20%). A harder search with the same potential, from another seed, found no lower pair in 6 of 6 cases. All these tests were in Al or Cu, but for one of the self-consistent mesh in Mo. Halving the smearing moves a binding energy by 0.005 eV on average (5% of a weak one), and by up to 0.025. No second code has repeated these values.", "host's_volume_per_atom_Å³": {"r²SCAN": 13.56, "PBEsol": 13.33, "RPBE": 13.97}, "lone_guests_in_r²SCAN": {"Mo": {"site": "in place of Ru", "neighbours_Å": "6 Ru at 2.65, 6 Ru at 2.72", "off_its_site_Å": 0.0, "Bader_charge": 0.83, "moment_μB": 0.0, "relaxation_volume_Å³": 2.0, "principal_elastic_dipoles_eV": [3.9, 3.9, 4.8]}, "C": {"site": "between the sites", "other_sites_tried_eV_above_it": {"off-centre in a vacancy of Ru": 1.87}, "neighbours_Å": "6 Ru at 2.00", "Bader_charge": -0.84, "relaxation_volume_Å³": 8.0, "principal_elastic_dipoles_eV": [16.3, 16.3, 17.9]}}, "pairs": [{"distance_Å": 2.06, "binding_energy_eV": {"r²SCAN": 0.206, "PBEsol": 0.203, "RPBE": 0.191}, "of_which_the_corrections_eV": {"for_images": 0.013, "to_the_densest_mesh": -0.029}, "r²SCAN": {"shared_neighbours": 4, "change_in_relaxation_volume_Å³": -0.2, "host's_largest_move_Å": 0.12, "Mo": {"neighbours_Å": "1 Ru at 2.58, 2 Ru at 2.64, 2 Ru at 2.65, 1 Ru at 2.67, 2 Ru at 2.74, 2 Ru at 2.80, 2 Ru at 2.89", "off_its_site_Å": 0.12, "Bader_charge": 0.94}, "C": {"neighbours_Å": "1 Ru at 1.97, 2 Ru at 2.00, 2 Ru at 2.01", "Bader_charge": -0.93}}}, {"distance_Å": 3.6, "binding_energy_eV": {"r²SCAN": 0.043, "PBEsol": 0.042, "RPBE": 0.037}, "of_which_the_corrections_eV": {"for_images": 0.014, "to_the_densest_mesh": -0.017}, "r²SCAN": {"shared_neighbours": 2, "change_in_relaxation_volume_Å³": -0.1, "host's_largest_move_Å": 0.12, "Mo": {"neighbours_Å": "1 Ru at 2.63, 2 Ru at 2.65, 3 Ru at 2.67, 2 Ru at 2.71, 2 Ru at 2.73, 2 Ru at 2.74", "off_its_site_Å": 0.03, "Bader_charge": 0.82}, "C": {"neighbours_Å": "5 Ru at 2.00, 1 Ru at 2.01", "Bader_charge": -0.84}}}, {"distance_Å": 4.53, "binding_energy_eV": {"r²SCAN": 0.008, "PBEsol": 0.009, "RPBE": 0.007}, "of_which_the_corrections_eV": {"for_images": 0.014, "to_the_densest_mesh": -0.021}, "r²SCAN": {"shared_neighbours": 1, "change_in_relaxation_volume_Å³": 0.0, "host's_largest_move_Å": 0.12, "Mo": {"neighbours_Å": "1 Ru at 2.60, 2 Ru at 2.63, 1 Ru at 2.64, 2 Ru at 2.67, 2 Ru at 2.71, 2 Ru at 2.72, 2 Ru at 2.73", "off_its_site_Å": 0.04, "Bader_charge": 0.82}, "C": {"neighbours_Å": "3 Ru at 1.99, 2 Ru at 2.00, 1 Ru at 2.01", "Bader_charge": -0.83}}}], "greatest_binding_energy_of_these_eV": {"r²SCAN": 0.206, "PBEsol": 0.203, "RPBE": 0.191}, "the_methods'_agreement": {"the_closest_form": "attracts in r²SCAN, PBEsol and RPBE", "each_method's_lowest_form": "attracts in r²SCAN, PBEsol and RPBE", "methods_that_prefer_another_form_than_r²SCAN's_by_over_0.02_eV": "none"}, "pairing_constant": {"about": "The number of pairs over the product of the lone guests' numbers, all three counted per host atom, in a dilute solution at equilibrium. It's summed over the listed forms that bind, each by its number of orientations, and has no vibrational or magnetic entropy, so it's good only to an order of magnitude at best. It's less sure where a lone guest rattles on its site, as F does in Cu, whose 24 orientations could as well count as one. The guests may not move fast enough to reach it.", "log10_at_100_°C": {"r²SCAN": 3.6, "PBEsol": 3.5, "RPBE": 3.4}, "log10_at_400_°C": {"r²SCAN": 2.4, "PBEsol": 2.3, "RPBE": 2.3}}, "atoms_near_r²SCAN's_lowest_pair_Å": "Mo 0.00 0.00 0.00; C 0.00 -1.70 -1.17; Ru 0.00 -3.35 -2.24; Ru 1.45 -0.84 -2.24; Ru -1.45 -0.84 -2.24; Ru 1.44 -2.50 -0.02; Ru -1.44 -2.50 -0.02; Ru 0.00 1.49 2.11; Ru -1.37 2.25 -0.06; Ru 1.37 2.25 -0.06; Ru 1.37 -0.88 2.09; Ru -1.37 -0.88 2.09; Ru 0.00 1.49 -2.21; Ru 2.74 -0.08 -0.04; Ru -2.74 -0.08 -0.04; Ru 2.74 -3.25 -2.22; Ru -2.74 -3.25 -2.22; Ru 0.00 -4.83 -0.04", "doubts": ["Some of these results are doubtful; see the notes after them."], "notes_on_the_results": {"doubts": ["At 4.53 Å, the correction to the densest mesh is over half the size of r²SCAN's binding energy, and a denser one could change it again. The methods share that correction, so their agreement doesn't test it."]}, "run_times": ["a reference's energy against its size, by r²SCAN in VASP (2 atoms): 155 s on 32 vCPUs (AMD EPYC).", "a reference's energy against its size, by PBEsol in VASP (2 atoms): 89 s on 32 vCPUs (AMD EPYC).", "a reference's energy against its size, by RPBE in VASP (2 atoms): 108 s on 32 vCPUs (AMD EPYC).", "a relaxation by r²SCAN at the quick settings, in VASP, 11 runs (96 to 97 atoms): 1,445 to 8,037 s each on 32 vCPUs (AMD EPYC, Intel Xeon).", "the strained host, for its stiffness, by r²SCAN in VASP, 6 runs (2 atoms): 556 to 1,048 s each on 32 vCPUs (AMD EPYC).", "tests of the perfect cell for a distortion and a moment, by r²SCAN in VASP (96 atoms): 9,716 s on 32 vCPUs (AMD EPYC).", "a single point by r²SCAN at the final settings, and on a denser mesh with its density held, in VASP, 7 runs (96 to 97 atoms): 3,997 to 18,784 s each on 32 vCPUs (AMD EPYC, Intel Xeon).", "a search with the learned potential PET-MAD, 6 runs: 32 to 138 s each on 8 vCPUs (AMD EPYC, Intel Xeon).", "a single point by PBEsol at the final settings, in VASP, 6 runs (96 to 97 atoms): 826 to 3,058 s each on 32 vCPUs (AMD EPYC).", "a single point by RPBE at the final settings, in VASP, 6 runs (96 to 97 atoms): 623 to 2,998 s each on 32 vCPUs (AMD EPYC, Intel Xeon)."]}